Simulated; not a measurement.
{"formula": "TiNiSn", "space_group": "Pnma", "property": "relaxed structure and formation energy", "method": {"name": "r²SCAN", "program": "dft", "known_error": "On alloys and other crystals with few anions or none in our tests, it missed measured formation enthalpies by 0.05 eV per atom and volumes by 1.5% on average. Its competing phases and elements may have used any of our builds. Put on one zero, their energies agreed within 0.13 meV per atom in nine of ten, but about one magnetic run in fifty ended in another state."}, "notes": ["DFT took every step of the relaxation. No distortion of lower symmetry was looked for, except any that an order of spins or orbitals brings, so the crystal may be unstable against one.", "The values with spin–orbit coupling rest on a further run, with no atom moved. All the others leave it out.", "The hull is built from a list of measured and predicted phases of these elements, in the same method. Most of those were relaxed by a learned potential and then loosely by DFT, which in a few left the potential's cell as it was.", "In our tests the cohesive energies of 22 transition metals missed by 0.4 eV per atom on average, and a compound carries its elements' errors in proportion.", "The states at the Fermi level are averaged over about 0.1 eV.", "The formation energy is relative to ω-Ti (lower in r²SCAN than its usual form), ferromagnetic fcc Ni and grey Sn.", "r²SCAN puts grey tin, the reference for Sn, about 0.1 eV per atom too far below white tin, the metal (against the real difference in Mehl et al., arXiv:2010.07168). So a metal's formation energy can be about 0.1 eV too high for each Sn atom, as our fit to measured intermetallics also finds, with a wide scatter. That changes its energy above the hull only where elemental Sn is a competing phase."], "values": {"formation_energy_eV_per_atom": -0.349, "energy_above_hull_meV_per_atom": 232, "cohesive_energy_eV_per_atom": 4.55, "band_gap_eV": 0.0, "states_at_fermi_level_per_eV_per_atom": 0.69, "unenhanced_sommerfeld_coefficient_mJ_per_K2_per_mol_of_atoms": 1.64, "density_g_per_cm3": 7.56, "volume_Å3_per_atom": 16.5, "magnetic_order": "none", "formation_energy_with_spin_orbit_eV_per_atom": -0.349, "band_gap_with_spin_orbit_eV": 0.0, "states_at_fermi_level_with_spin_orbit_per_eV_per_atom": 0.69, "dimensions_of_bonding": 3, "is_polar": false, "nearest_neighbours_Å": {"Ni–Sn": 2.54, "Ti–Ni": 2.61}, "neighbours": {"Ti": "6 Ni (3 at 2.61 to 2.67 and 3 at 3.29 to 3.36 Å), 6 Sn at 2.82 to 3.13 Å and 2 Ti at 3.26 Å", "Ni": "4 Sn (2 at 2.54, 1 at 2.55 and 1 at 2.56 Å), 6 Ti (3 at 2.61 to 2.67 and 3 at 3.29 to 3.36 Å) and 2 Ni at 2.90 Å", "Sn": "4 Ni (2 at 2.54, 1 at 2.55 and 1 at 2.56 Å) and 6 Ti at 2.82 to 3.13 Å"}, "shortest_distances_of_other_pairs_Å": {"Sn–Sn": 3.98}, "lowest_mixture_of_other_formulas": [{"formula": "Ti2Ni3Sn2", "space_group": "R3m", "share_of_atoms": 0.778, "formation_energy_eV_per_atom": -0.457, "structure_is_by_analogy": true}, {"formula": "Ti6Sn5", "space_group": "P6_3/mmc", "share_of_atoms": 0.153, "formation_energy_eV_per_atom": -0.397, "structure_is_from": "the Materials Project"}, {"formula": "Ti2Sn3", "space_group": "Cmce", "share_of_atoms": 0.069, "formation_energy_eV_per_atom": -0.303, "structure_is_from": "the Materials Project"}], "energy_above_that_mixture_meV_per_atom": 88, "lower_form_from_a_second_start": {"space_group": "P6_3/mmc", "cell": {"a": 4.366, "c": 5.768}, "sites": [["Ti", "2a", 0, 0, 0], ["Ni", "2c", "1/3", "2/3", 0.25], ["Sn", "2d", "1/3", "2/3", 0.75]]}}, "measured": ["Measured on TiNiSn (AgAsMg type, F-43m): density 7.14 g/cm³ (powder, X-ray density).", "Measured on TiNiSn (F-43m): volume 17.44 Å³/atom (diffraction)."], "structure": {"cell": {"a": 6.494, "b": 4.169, "c": 7.313}, "sites": [["Ti", "4c", 0.0045, 0.25, 0.2338], ["Ni", "4c", 0.1325, 0.25, 0.572], ["Sn", "4c", 0.2399, 0.25, 0.9085]], "relaxed_in": "r²SCAN", "before_relaxation": {"source": "a guess, made by putting other elements into a known structure and scaling its cell", "space_group": "Pnma", "cell": {"a": 6.618, "b": 3.955, "c": 7.541}, "sites": [["Ti", "4c", 0.0249, 0.25, 0.1877], ["Ni", "4c", 0.1374, 0.25, 0.5605], ["Sn", "4c", 0.2573, 0.25, 0.8798]]}}, "notes_on_the_results": {"notes": ["Started from a learned potential's guess instead, DFT relaxes the crystal into another form, with space group P6_3/mmc and 15.87 Å³ per atom, which is 40 meV per atom lower. That form is antiferromagnetic, with moments of up to 0.61 μB within atomic spheres.", "Neighbours in that form: Ti has 2 Ti at 2.88 Å, 6 Ni at 2.90 Å and 6 Sn at 2.90 Å. Ni has 5 Sn (3 at 2.52 and 2 at 2.88 Å) and 6 Ti at 2.90 Å. Sn has 5 Ni (3 at 2.52 and 2 at 2.88 Å) and 6 Ti at 2.90 Å. The shortest Ni–Ni distance is 3.83 Å and Sn–Sn 3.83 Å.", "The other values and the later notes are of the crystal, and not of that form.", "The crystal lies 232 meV per atom above another structure of this formula, one from the Materials Project in space group F-43m. That structure has a formation energy of −0.581 eV per atom and 17.2 Å³ per atom, and is listed with 3 atoms in its primitive cell. On its own mesh of k-points, that structure's gap is 0.6 eV in r²SCAN (a full calculation, which looks between those k-points, may find it up to 1 eV narrower, or closed).", "No lower state came from starting with parallel or opposed spins."]}, "run_times": {"relaxation_and_ground_state": ["The learned potential PET-OMat, first guess at the structure, which DFT may not use (12 atoms): 9 s on 4 vCPUs (AMD EPYC).", "r²SCAN single point, 19 runs (12 atoms): from 9 s (168 k-points, light settings) to 53 s (180 k-points, spin-polarised, light settings) on 4 vCPUs, summing to 8.4 min.", "r²SCAN single point, 13 runs (spin-polarised, light settings): from 9 s (12 atoms, 168 k-points) to 91 s (24 atoms, 105 k-points) on 16 vCPUs, summing to 7.7 min.", "r²SCAN relaxation, 14 runs: from 10 s (12 atoms, 192 k-points, 4 steps) to 3.5 min (24 atoms, 120 k-points, spin-polarised, 5 steps) on 16 vCPUs, summing to 13 min.", "r²SCAN relaxation (12 atoms, 72 k-points, 7 steps): 15 s on 4 vCPUs (AMD EPYC).", "r²SCAN single point with band energies (12 atoms, 224 k-points, bands at 222 k-points): 19 s on 16 vCPUs (Intel Xeon).", "r²SCAN single point with density of states (12 atoms, 108 k-points, 864-point k-mesh for the density of states): 20 s on 16 vCPUs (Intel Xeon).", "r²SCAN+SOC single point with density of states (12 atoms, 108 k-points, 864-point k-mesh for the density of states): 84 s on 16 vCPUs (Intel Xeon).", "Together these used 6.6 vCPU-hours."]}}